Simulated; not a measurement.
{"formula": "C20H20CdN2O8", "space_group": "P-1", "property": "band gap under pressure", "method": {"name": "r²SCAN+rVV10, from cells of slightly less and more volume with the shape and atoms relaxed, at 0 K", "program": "dft", "known_error": "In our tests of r²SCAN on nine mostly stiff crystals without moments, the gap's dE/d ln V was on average 1.0 eV from the measured one and its dE/dP 7 meV per GPa, though a soft crystal's error per GPa can be many times that."}, "notes": ["Its molecules, chains or layers are only weakly bound to one another, so the modulus, and any slope per GPa, is rough.", "The remaining notes are on the crystal's structure and ground state.", "The gap in r²SCAN+rVV10 is typically 20 to 30% too narrow, by our tests."], "caution": "Some of these results are doubtful; see the notes after them.", "structure": {"cell": {"a": 5.702, "b": 8.022, "c": 10.89, "alpha": 105.05, "beta": 97.14, "gamma": 99.75}, "sites": [["N", "2i", 0.0028, 0.1993, 0.1983], ["H", "2i", 0.1316, 0.7714, 0.3889], ["H", "2i", 0.1294, 0.9894, 0.595], ["H", "2i", 0.2377, 0.5568, 0.2591], ["H", "2i", 0.264, 0.2579, 0.9419], ["H", "2i", 0.3082, 0.7284, 0.8701], ["H", "2i", 0.3203, 0.5154, 0.6666], ["H", "2i", 0.3143, 0.146, 0.2838], ["H", "2i", 0.3287, 0.3523, 0.4967], ["H", "2i", 0.389, 0.54, 0.1252], ["H", "2i", 0.4719, 0.1478, 0.9332], ["Cd", "1a", 0, 0, 0], ["C", "2i", 0.0013, 0.4377, 0.437], ["C", "2i", 0.1411, 0.7137, 0.1351], ["C", "2i", 0.1704, 0.7075, 0.7864], ["C", "2i", 0.1771, 0.5884, 0.6701], ["C", "2i", 0.1772, 0.2242, 0.2997], ["C", "2i", 0.1833, 0.3409, 0.4191], ["C", "2i", 0.2947, 0.8694, 0.4369], ["C", "2i", 0.2917, 0.9928, 0.5527], ["C", "2i", 0.3254, 0.6315, 0.2006], ["C", "2i", 0.4943, 0.1244, 0.6162], ["O", "2i", 0.0745, 0.3637, 0.8873], ["O", "2i", 0.2274, 0.8539, 0.1075], ["O", "2i", 0.3502, 0.1838, 0.9848], ["O", "2i", 0.4652, 0.2434, 0.7254]], "relaxed_in": "r²SCAN+rVV10", "starting_structure": "a measured one from the Crystallography Open Database"}, "values": {"gap_slope_with_pressure_meV_per_GPa": -7.9, "gap_slope_with_log_volume_eV": 0.14, "least_direct_gap_slope_with_log_volume_eV": 0.18, "hydrostatic_bulk_modulus_GPa": 18.1}, "ground_state": {"method": "r²SCAN+rVV10", "program": "dft", "energy_above_hull_meV_per_atom": 189, "band_gap_eV": 1.8, "magnetic_order": "none"}, "notes_on_the_results": {"notes": ["With 2% less and more volume (steps of 0.02 in ln V), and the shape and atoms relaxed, the pressure changes by +0.39 and −0.33 GPa, which is a bulk modulus of 18.1 GPa. Each 1% of volume changes a by 0.45%, b by 0.57% and c by 0.00%, and the angles too.", "The r²SCAN+rVV10 gap changes by −3 meV when squeezed and by +3 meV when stretched, so dE/d ln V is 0.14 eV and dE/dP is −7.9 meV per GPa.", "The least direct gap changes by −4 meV when squeezed and by +3 meV when stretched, so its dE/d ln V is 0.18 eV and its dE/dP is −10.0 meV per GPa.", "A slope of under 1 eV in the volume is within the method's error, so even its sign is unsure.", "The remaining notes are on the crystal's structure and ground state.", "Its volume ends 5% smaller than in the measured structure from which it began. The calculation leaves out thermal and zero-point expansion."]}, "run_times": {"this_property": ["r²SCAN+rVV10 relaxation in a fixed cell, 11 runs (51 atoms, 84 k-points): from 22 s (1 step) to 2.6 min (8 steps) on 16 vCPUs, summing to 12 min.", "r²SCAN+rVV10 single point with band energies, 3 runs (51 atoms, 24 k-points): from 12 s (bands at 30 k-points) to 15 s (bands at 46 k-points) on 16 vCPUs (AMD EPYC), summing to 40 s.", "Together these used 3.3 vCPU-hours."]}}